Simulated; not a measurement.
{"formula": "AgAlSnS4", "space_group": "Imma", "property": "Seebeck coefficient against doping and temperature", "of": {"carriers": "electrons"}, "method": {"name": "Boltzmann equation at a constant relaxation time, on HSE06's bands with spin–orbit coupling, as our own script fitted them to its levels and r²SCAN's", "program": "The DFT code and BoltzTraP2 26.3.1", "known_error": "In our tests on 16 doped crystals with gaps under 1 eV in r²SCAN, it missed 66 measured coefficients by 20 μV/K in the median, and nine in ten by under 70."}, "notes": ["BoltzTraP2 interpolated the bands from 423 k-points that symmetry leaves distinct, and misses further points near the edges by about 6 meV.", "Each mass is that of one parabolic band with as many electrons and the same conductivity or Seebeck coefficient.", "The values without an axis are for grains of all orientations side by side.", "While one sign of carrier conducts, the coefficient depends on how the relaxation time changes with energy, and not on its length. The second set of values has scattering in proportion to the density of states, which in doped crystals missed measurements by more, nearly always falling short, and sometimes had the wrong sign.", "Doping only moves the Fermi level in the static crystal's bands, which is crude at 10²¹ per cm³. Phonon drag and polarons are left out, and whether the crystal can be so doped or so heated isn't calculated.", "The remaining notes are on the crystal's structure and ground state.", "r²SCAN puts Cu's and Ag's filled d levels too high, so such a compound's gap is typically 0.6 to 1.1 eV too narrow, and can close."], "caution": "Some of these results are doubtful; see the notes after them.", "values": {"net_doping_per_cm3": [1e+18, 1e+19, 1e+20, 1e+21], "seebeck_coefficient_microvolt_per_K": {"300 K": [-306, -132, -36, null], "600 K": [-400, -211, -78, null], "900 K": [-464, -272, -127, null]}, "seebeck_coefficient_with_scattering_by_density_of_states_microvolt_per_K": {"300 K": [-252, -90, -6, null], "600 K": [-340, -154, -16, null], "900 K": [-392, -200, -37, null]}, "seebeck_coefficient_by_axis_microvolt_per_K": {"a": {"300 K": [-304, -130, -37, null], "600 K": [-398, -209, -79, null], "900 K": [-462, -271, -125, null]}, "b": {"300 K": [-309, -136, -36, null], "600 K": [-404, -215, -76, null], "900 K": [-467, -274, -123, null]}, "c": {"300 K": [-306, -130, -35, null], "600 K": [-398, -209, -80, null], "900 K": [-464, -273, -132, null]}}, "conductivity_over_relaxation_time_1e18_per_ohm_m_s": {"300 K": [0.11, 1.1, 8.2, null], "600 K": [0.1, 1.0, 7.7, null], "900 K": [0.092, 0.89, 7.1, null]}, "conductivity_over_relaxation_time_by_axis_1e18_per_ohm_m_s": {"a": {"300 K": [0.12, 1.1, 8.3, null], "600 K": [0.11, 1.0, 7.9, null], "900 K": [0.095, 0.92, 7.3, null]}, "b": {"300 K": [0.11, 1.0, 8.4, null], "600 K": [0.1, 0.98, 7.8, null], "900 K": [0.09, 0.88, 7.1, null]}, "c": {"300 K": [0.12, 1.1, 7.9, null], "600 K": [0.1, 1.0, 7.5, null], "900 K": [0.091, 0.88, 7.0, null]}}, "undoped_seebeck_coefficient_microvolt_per_K": {"900 K": -439}, "undoped_seebeck_coefficient_with_scattering_by_density_of_states_microvolt_per_K": {"900 K": -734}, "undoped_seebeck_coefficient_by_axis_microvolt_per_K": {"a": {"900 K": -428}, "b": {"900 K": -472}, "c": {"900 K": -418}}, "undoped_conductivity_over_relaxation_time_1e18_per_ohm_m_s": {"900 K": 0.002}, "undoped_conductivity_over_relaxation_time_by_axis_1e18_per_ohm_m_s": {"a": {"900 K": 0.0021}, "b": {"900 K": 0.0019}, "c": {"900 K": 0.002}}, "undoped_carriers_of_each_sign_per_cm3": {"900 K": 1.8e+16}, "fermi_level_above_the_conduction_band_bottom_eV": {"300 K": [-0.02, 0.06, 0.28, null], "600 K": [-0.11, 0.03, 0.26, null], "900 K": [-0.22, -0.03, 0.23, null]}, "conductivity_mass_in_electron_masses": {"300 K": [0.25, 0.26, 0.34, null], "600 K": [0.27, 0.28, 0.36, null], "900 K": [0.31, 0.32, 0.39, null]}, "seebeck_mass_in_electron_masses": {"300 K": [0.23, 0.24, 0.26, null], "600 K": [0.24, 0.24, 0.29, null], "900 K": [0.27, 0.27, 0.35, null]}, "highest_power_factor_over_relaxation_time_1e10_W_per_m_K2_s": {"300 K": 2.9, "600 K": 11, "900 K": 22}, "doping_at_that_power_factor_per_cm3": {"300 K": 4e+20, "600 K": 4e+20, "900 K": 5e+20}, "seebeck_coefficient_at_that_power_factor_microvolt_per_K": {"300 K": -37, "600 K": -68, "900 K": -95}, "with_a_coefficient_of_at_least_100_microvolt_per_K": {"highest_power_factor_over_relaxation_time_1e10_W_per_m_K2_s": {"300 K": 1.9, "600 K": 5.1, "900 K": 19}, "doping_at_that_power_factor_per_cm3": {"300 K": 1e+19, "600 K": 3e+19, "900 K": 4e+20}, "seebeck_coefficient_at_that_power_factor_microvolt_per_K": {"300 K": -134, "600 K": -136, "900 K": -100}}, "gap_of_these_bands_eV": 1.41}, "structure": {"cell": {"a": 7.29, "b": 7.561, "c": 10.482}, "sites": [["Ag", "4e", 0, 0.25, 0.6427], ["Al", "4c", 0.25, 0.25, 0.25], ["Sn", "4a", 0, 0, 0], ["S", "8h", 0, 0.0339, 0.243], ["S", "8i", 0.24, 0.25, 0.015]], "relaxed_in": "r²SCAN", "starting_structure": "a calculated one from the Alexandria database"}, "ground_state": {"method": "r²SCAN", "program": "dft", "energy_above_hull_meV_per_atom": 17, "magnetic_order": "none"}, "notes_on_the_results": {"notes": ["The bands are r²SCAN's, corrected by a fit to HSE06's own levels at 36 k-points. Near the edges the fit misses a point that is left out of it by about 5 meV, on average.", "The bands have a gap of 1.41 eV, against a gap of 0.88 eV in r²SCAN with spin–orbit coupling.", "Within 0.3 eV of their bottom, the conduction bands have minima at Γ (one valley).", "The undoped values hang on the gap, and the coefficient above all on the assumption that electrons and holes have the same relaxation time. At 900 K they hold only for a perfect crystal, since a real one's defects can outnumber so few carriers. At 900 K the coefficient can be tens of μV/K off, since the sums count no state over 18 kT from the Fermi level. At 300 and 600 K the gap is too wide for the sums to give them.", "A null Seebeck coefficient at one doping is where the Fermi level would lie over 0.5 eV beyond the gap, which wasn't calculated.", "The highest power factor is sought among the dopings of 10¹⁷ to 10²¹ per cm³ that give the coefficient the carriers' own sign, and leave the Fermi level within 0.5 eV of the gap. At 300, 600 and 900 K it is still rising at one of those limits. At 300, 600 and 900 K its coefficient is under 100 μV/K in size, so the carriers' own conduction of heat would leave a poor thermoelectric."]}, "run_times": {"this_property": ["r²SCAN+SOC single point with band energies, 8 runs (14 atoms, 4×4×4 k-mesh): from 14 s (bands at 14 k-points) to 35 s (bands at 86 k-points) on 16 vCPUs (AMD EPYC), summing to 3.5 min.", "Gaussian-process model of a hybrid's correction to the bands, 3 runs: 2 to 3 s each on 4 vCPUs (Intel Xeon), summing to 8 s.", "HSE06+SOC single point with band energies, 2 runs (14 atoms, 16 k-points, light settings): 85 s (bands at 12 k-points) and 2.0 min (bands at 18 k-points) on 16 vCPUs (AMD EPYC).", "BoltzTraP2, band interpolation and Boltzmann transport (14 atoms, 13 bands, 423 irreducible k-points): 5 s on 4 vCPUs (Intel Xeon).", "BoltzTraP2, band interpolation and search for valleys (14 atoms, 13 bands, 423 irreducible k-points): 3 s on 4 vCPUs (Intel Xeon).", "Together these used 1.9 vCPU-hours."]}}